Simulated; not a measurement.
{"formula": "CaMn2O4", "space_group": "Pbcm", "property": "sound speeds, the Debye temperature, and rough estimates of the thermal conductivity", "method": {"name": "Christoffel's equation for sound, starting from the crystal as relaxed in vdW-DF-cx", "program": "VASP 6.6.1", "run_in": "vdW-DF-cx", "by_quantity": ["Debye temperature, longitudinal speed of sound, transverse speed of sound: vdW-DF-cx, from the elastic constants"], "in_general": "The elastic constants, from strained cells in the ground state's own method, give the speeds and the Debye temperature. Cahill's model gives the conductivity of a glass, and Slack's formula a rough one for the crystal, with no scattering calculated and the anharmonicity guessed from Poisson's ratio. In our test on 51 measured crystals, with r²SCAN's elastic constants, Slack's was typically off by a factor of 2.6, either way. The ground state's own program gives the stresses. Our own scripts fit the elastic constants to them, and apply the published formulas."}, "values": {"longitudinal_sound_speed_of_a_polycrystal_in_km/s": 6.71, "shear_sound_speed_of_a_polycrystal_in_km/s": 3.89, "Debye_mean_of_the_sound_speeds_in_km/s": 4.29, "highest_sound_speed_in_any_direction_in_km/s": 7.97, "lowest_sound_speed_in_any_direction_in_km/s": 3.49, "acoustic_impedance_of_a_polycrystal_in_MRayl": 31.8, "Debye_temperature_from_the_elastic_constants_in_K": 579, "least_lattice_thermal_conductivity_at_300_K_by_Cahill's_model_in_W/(m_K)": 1.33, "lattice_thermal_conductivity_at_300_K_by_Slack's_formula_in_W/(m_K)": 6.9}, "structure": {"cell": {"a": 3.156, "b": 9.842, "c": 9.638}, "sites": [["Ca", "4d", 0.1821, 0.1462, 0.25], ["Mn", "8e", 0.3023, 0.6146, 0.5678], ["O", "4c", 0.096, 0.25, 0], ["O", "4d", 0.3068, 0.8171, 0.25], ["O", "8e", 0.3041, 0.5274, 0.108]], "relaxed_in": "vdW-DF-cx", "starting_structure": "a measured one from the Crystallography Open Database"}, "notes_on_the_results": {"notes": ["Sound, from the elastic constants by VASP's vdW-DF-cx: in a polycrystal 6.71 km/s lengthwise and 3.89 in shear, from a bulk modulus of 118 GPa, a shear modulus of 71.8 GPa and a density of 4.75 g/cm³. Its acoustic impedance is 31.8 MRayl.", "The three waves' speeds in km/s are 6.03, 3.82 and 3.70 along a; 6.22, 4.27 and 3.82 along b; 7.97, 4.27 and 3.70 along c. Over all directions they range from 3.49 to 7.97.", "Debye temperature: 579 K, from a mean speed of 4.29 km/s, which is over the single crystal's directions and weights the slowest waves most.", "Cahill's model gives 1.33 W/(m K) at 300 K for the conductivity that its lattice would have as a glass, which is roughly the least that it could have.", "Slack's formula gives 6.9 W/(m K) at 300 K, for 28 atoms in the primitive cell and a Grüneisen parameter of 1.49, which is only guessed from Poisson's ratio, 0.25. No scattering of phonons was calculated."]}, "run_times": {"this_calculation": ["The learned potential PET-OMat, finite-difference Hessian to precondition DFT's relaxation, 7 runs (56 atoms): 12 to 16 s each on 4 vCPUs, summing to 97 s.", "VASP, vdW-DF-cx relaxation in a fixed cell for the elastic constants, 7 runs (56 atoms, 45 k-points, spin-polarised): from 45 min (3 steps) to 3.2 h (8 steps) on 32 vCPUs, summing to 14 h.", "Together these used 446 vCPU-hours."]}}